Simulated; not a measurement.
{"formula": "Zr2ZnB2", "space_group": "Cmmm", "property": "orbital make-up of the electronic states", "method": {"name": "r²SCAN, with Löwdin's projections of the states", "program": "our DFT code", "known_error": "In our tests on 61 crystals, our DFT code and VASP agreed within 0.05 eV on a centre and 1 point on a share nine times in ten, but another choice of orbitals often changes a share by 10 to 60% of itself, and typically moves a centre by 0.1 eV, or by 0.3 for an early metal's d and 0.7 for a metal's p."}, "notes": ["Our DFT code projects the states on free atoms' orbitals, made orthogonal by Löwdin's method, and our own script averages over energy, so counts and shares are approximate.", "A shell's centre is the mean energy of the middle 80% of its filled states, over all its element's atoms, and its marks are the means around their 10% and 90% points. Its count includes its share of the bonds, so a formally empty shell has one too.", "In our tests against measurement (in arXiv:1505.05245 and arXiv:2007.11150), r²SCAN put the d states of Zn and Cd 1.6 to 3.2 eV too high.", "Energies are from the Fermi level, and states are counted down to −17 eV. A shell may have gaps between its marks, so its centre is a mean and needn't be a level. Weight in a distant band can pull a mark far out, and the centre too.", "Densities of states are of both spins, and are converged to about 5%, except beside narrow peaks and in dips. Those at the Fermi level are averaged over about 0.1 eV, so beside a steep edge they take in its tail.", "The rest of the states lies in shells that aren't named, such as most elements' outer s, or in no orbital, as between the atoms. Most metals' empty p shells aren't projected on, so their neighbours' counts and shares take in part of that weight."], "values": {"filled_shells": {"Zr 4d": {"electrons_per_atom": 3.2, "centre_eV": -2.26, "lower_mark_eV": -6.5, "upper_mark_eV": -0.5}, "Zn 3d": {"electrons_per_atom": 9.9, "centre_eV": -7.19, "lower_mark_eV": -7.3, "upper_mark_eV": -7.0}, "B 2p": {"electrons_per_atom": 2.6, "centre_eV": -3.59, "lower_mark_eV": -7.7, "upper_mark_eV": -1.1}}, "states_at_the_fermi_level_per_eV_per_atom": 0.21, "mean_states_per_eV_per_atom_in_ranges_from_the_fermi_level": {"−1.5 to 0 eV": 0.59, "−0.3 to 0 eV": 0.32, "0 to 0.3 eV": 0.17, "0 to 1.5 eV": 0.23}, "shares_at_the_fermi_level_percent": {"Zr 4d": 75, "B 2p": 16, "Zn 3d": 1, "the rest": 9}, "states_at_the_fermi_level_per_eV_per_atom_of_its_element": {"Zr 4d": 0.38, "Zn 3d": 0.009, "B 2p": 0.081}}, "structure": {"cell": {"a": 3.172, "b": 12.335, "c": 3.468}, "sites": [["Zr", "4i", 0, 0.1383, 0], ["Zn", "2c", 0.5, 0, 0.5], ["B", "4j", 0, 0.2823, 0.5]], "relaxed_in": "r²SCAN", "starting_structure": "a calculated one from the Open Quantum Materials Database"}, "ground_state": {"method": "r²SCAN", "program": "our DFT code", "energy_above_hull_meV_per_atom": 6, "magnetic_order": "none"}, "notes_on_the_results": {"notes": ["Within 1.5 eV of the Fermi level the density of states, per eV and atom and averaged over about 0.1 eV, is highest (0.83) at −1.00 eV. It stays above half of that from −1.78 to −0.48 eV, which reaches beyond those 1.5 eV. Within 1.5 eV of the Fermi level it is lowest (0.16) at +0.30 eV."]}, "run_times": {"this_property": ["Our DFT code, r²SCAN single point with density of states (5 atoms, 1,440 k-points, 8,379-point k-mesh for the density of states): 11 s on 16 vCPUs (AMD EPYC)."]}}